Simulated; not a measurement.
{"formula": "Zr4Nb2Ge3C3", "space_group": "C2/c", "property": "relaxed structure and formation energy", "method": {"name": "r²SCAN", "program": "dft", "known_error": "On alloys and other crystals with few anions or none in our tests, it missed measured formation enthalpies by 0.05 eV per atom and volumes by 1.5% on average. Its competing phases and elements may have used any of our builds. Put on one zero, their energies agreed within 0.13 meV per atom in nine of ten, but about one magnetic run in fifty ended in another state."}, "notes": ["A learned potential took the relaxation's first steps, and DFT finished it. No distortion of lower symmetry was looked for, except any that an order of spins or orbitals brings, so the crystal may be unstable against one.", "The hull is built from a list of measured and predicted phases of these elements, in the same method. Most of those were relaxed by a learned potential and then loosely by DFT, which in a few left the potential's cell as it was.", "In our tests the cohesive energies of 22 transition metals missed by 0.4 eV per atom on average, and a compound carries its elements' errors in proportion.", "The states at the Fermi level are averaged over about 0.1 eV.", "A label such as Zr1 counts that element's sites, in the structure's order.", "The formation energy is relative to ω-Zr (lower in r²SCAN than its usual form), bcc Nb, diamond Ge and graphite.", "Our list of phases has no other structure of this formula, so none was compared."], "structure": {"cell": {"a": 9.835, "b": 5.678, "c": 13.896, "beta": 103.74}, "sites": [["Zr", "8f", 0.1161, 0.0802, 0.0973], ["Zr", "8f", 0.2156, 0.0848, 0.4027], ["Nb", "8f", 0.0568, 0.4149, 0.9156], ["Ge", "4e", 0, 0.8764, 0.25], ["Ge", "8f", 0.1459, 0.4392, 0.2492], ["C", "4c", 0.25, 0.25, 0], ["C", "8f", 0.0825, 0.2523, 0.5001]], "relaxed_in": "r²SCAN", "before_relaxation": {"source": "a calculated one from the Open Quantum Materials Database", "space_group": "C2/c", "cell": {"a": 9.827, "b": 5.678, "c": 14.021, "beta": 103.62}, "sites": [["Zr", "8f", 0.1159, 0.0804, 0.0966], ["Zr", "8f", 0.216, 0.0848, 0.4034], ["Nb", "8f", 0.0564, 0.4151, 0.9146], ["Ge", "4e", 0, 0.8815, 0.25], ["Ge", "8f", 0.1494, 0.4341, 0.2492], ["C", "4c", 0.25, 0.25, 0], ["C", "8f", 0.0821, 0.2532, 0.5]]}}, "values": {"formation_energy_eV_per_atom": -0.812, "energy_above_hull_meV_per_atom": 36, "cohesive_energy_eV_per_atom": 6.65, "band_gap_eV": 0.0, "states_at_fermi_level_per_eV_per_atom": 0.39, "unenhanced_sommerfeld_coefficient_mJ_per_K2_per_mol_of_atoms": 0.93, "density_g_per_cm3": 7.09, "volume_Å3_per_atom": 15.71, "magnetic_order": "none", "dimensions_of_bonding": 3, "is_polar": false, "nearest_neighbours_Å": {"Nb–C": 2.19, "Zr–C": 2.3, "Nb–Ge": 2.78}, "neighbours": {"Zr1 and Zr2": "3 C at 2.30 to 2.31 Å, 3 Ge at 2.87 to 2.90 Å, 4 Nb at 3.10 to 3.32 Å and 5 Zr at 3.23 to 3.31 Å", "Nb": "3 C (1 at 2.19 and 2 at 2.21 Å), 3 Ge (2 at 2.78 and 1 at 2.79 Å), 1 Nb at 2.99 Å and 8 Zr at 3.10 to 3.32 Å", "Ge1 and Ge2": "2 Nb at 2.78 to 2.79 Å, 2 Ge at 2.87 to 2.88 Å and 4 Zr at 2.87 to 2.90 Å", "C1": "2 Nb at 2.19 Å and 4 Zr at 2.31 Å [CNb₂Zr₄ octahedron]", "C2": "2 Nb at 2.21 Å and 4 Zr (2 at 2.30 and 2 at 2.31 Å) [CNb₂Zr₄ octahedron, angles 85 to 94°]"}, "lowest_mixture_of_other_formulas": [{"formula": "Zr5NbC6", "space_group": "C2/m", "share_of_atoms": 0.5, "formation_energy_eV_per_atom": -0.957, "structure_is_from": "Alexandria"}, {"formula": "Zr2Nb3Ge4", "space_group": "Pnma", "share_of_atoms": 0.375, "formation_energy_eV_per_atom": -0.776, "structure_is_from": "the Materials Project"}, {"formula": "ZrGe2", "space_group": "Cmcm", "share_of_atoms": 0.125, "formation_energy_eV_per_atom": -0.625, "structure_is_from": "the Materials Project"}], "energy_above_that_mixture_meV_per_atom": 36}, "notes_on_the_results": {"notes": ["Through its 3 C, each Zr shares edges with 2 Zr and 1 Nb, and corners with 5 Zr (Zr–C–Zr 90 to 180°) and 4 Nb. Through its 3 C, Nb shares edges with 2 Zr and 1 Nb, and corners with 8 Zr and 1 Nb (Nb–C–Nb 180°). That count leaves out Ge.", "No lower state came from starting with parallel or opposed spins."]}, "run_times": {"relaxation_and_ground_state": ["The learned potential PET-MAD, first guess at the structure, which DFT may not use (24 atoms): 10 s on 4 vCPUs (AMD EPYC).", "r²SCAN single point, 11 runs: from 10 s (24 atoms, 100 k-points, light settings) to 1.8 min (48 atoms, 50 k-points, spin-polarised, light settings) on 16 vCPUs, summing to 6.4 min.", "r²SCAN relaxation, 2 runs (24 atoms): 32 s (120 k-points, 7 steps) and 57 s (243 k-points, 4 steps) on 16 vCPUs (Intel Xeon).", "r²SCAN single point with band energies (24 atoms, 144 k-points, bands at 164 k-points): 27 s on 16 vCPUs (AMD EPYC).", "Together these used 2.2 vCPU-hours."]}}